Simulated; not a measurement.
{"formula": "Ba4In6O13", "space_group": "Iba2", "property": "effective masses", "method": {"name": "r²SCAN without spin–orbit coupling or phonons, as the bare bands' conductivity masses, averaged over each edge's carriers at 300 K", "program": "The DFT code and BoltzTraP2 26.3.1"}, "notes": ["A carrier's mass is the harmonic mean over directions.", "The distance to the next band is the least at one k-point, among the states within 0.1 eV of the edge.", "Values are capped at 50 mₑ. A heavier mass is only rough, and the interpolation's noise can make it far too light.", "Coordinates of k are in the reciprocal axes of the conventional cell.", "The remaining notes are on the crystal's structure and ground state.", "The gap of an oxide of Zn, Cd, In or tetravalent Sn in r²SCAN is often half the real one."], "caution": "Some of these results are doubtful; see the notes after them.", "structure": {"cell": {"a": 11.88, "b": 21.009, "c": 5.822}, "sites": [["Ba", "8c", 0.1234, 0.3362, 0], ["Ba", "8c", 0.1313, 0.1559, 0.007], ["In", "8c", 0.1061, 0.4523, 0.5023], ["In", "8c", 0.124, 0.2471, 0.5014], ["In", "8c", 0.1284, 0.0368, 0.5635], ["O", "4a", 0, 0, 0.2895], ["O", "8c", 0.0035, 0.2404, 0.7581], ["O", "8c", 0.0774, 0.4545, 0.8696], ["O", "8c", 0.117, 0.3547, 0.4813], ["O", "8c", 0.1322, 0.1319, 0.4981], ["O", "8c", 0.2195, 0.0351, 0.8968], ["O", "8c", 0.2492, 0.2472, 0.2497]], "relaxed_in": "r²SCAN", "starting_structure": "a calculated one from the Materials Project"}, "values": {"electron_mass_mₑ": 0.29, "electron_masses_by_direction_mₑ": {"along c": 0.28, "along a": 0.3, "along b": 0.3}, "electron_density_of_states_mass_mₑ": 0.29, "effective_density_of_conduction_states_at_300_K_per_cm3": 3.8e+18, "conduction_bottom_at": "Γ", "distance_to_the_next_conduction_band_eV": 1.45, "hole_mass_mₑ": 0.69, "hole_masses_by_direction_mₑ": {"along c": 0.42, "along a": 0.5, "along b": "over 50"}, "hole_density_of_states_mass_mₑ": 1.5, "effective_density_of_valence_states_at_300_K_per_cm3": 4.6e+19, "valence_top_at": "zone-boundary point k = (0, 1, 0)", "distance_to_the_next_valence_band_eV": 0.51}, "ground_state": {"method": "r²SCAN", "program": "dft", "energy_above_hull_meV_per_atom": 32, "magnetic_order": "none"}, "notes_on_the_results": {"notes": ["The valence band comes within 0.02 eV of its top at Γ too.", "Holes, whose edge lies at the zone-boundary point k = (0, 1, 0): 0.42 mₑ along c, 0.50 along a and over 8900 along b, with a harmonic mean of 0.69. Their band comes within 0.02 eV of that edge at Γ, where the gap counts as direct. Their density-of-states mass, with all bands and valleys, is 1.50 mₑ. At the edge's own wavevector, the next band lies 0.71 eV lower. Among the states within 0.1 eV of the edge, that vertical distance falls to about 0.51 eV.", "The gap of these bands, 0.88 eV, is well under HSE06's with spin–orbit coupling, 1.65, so a light band's mass is probably too light."], "on_the_method": {"known_error": "These bands' gap is far from HSE06's, which our tests don't cover, and a light band's mass can then be off by a factor of two or more."}}, "run_times": {"this_property": ["r²SCAN single point with band energies, 7 runs (46 atoms, 40 k-points): from 22 s (bands at 1 k-point) to 8.5 min (bands at 320 k-points) on 16 vCPUs, summing to 19 min.", "BoltzTraP2, band interpolation and Boltzmann transport (46 atoms, 3 bands, 321 irreducible k-points): 5 s on 4 vCPUs (Intel Xeon).", "Together these used 5.1 vCPU-hours."]}}